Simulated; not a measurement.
{"material": "amorphous SiO₂/largely crystalline HfO₂ with an oxide layer of 75% Na and 25% Li", "family": "dipole layers between amorphous silica and largely crystalline hafnia", "design": {"dopant": "Li", "codopant": "Na", "share": 75}, "added_cations_1e14_per_cm2": {"Li": 1.81, "Na": 5.44}, "method": "Learned potentials made this structure. NEP89 quenched the two films, and PET-MAD relaxed them, and then, with every mass set to 25 u, melted the middle of the stack at 5000 K, held it at 3200 K for 4.5 ps, cooled it to 1400 K in 9 ps and then to 100 K, and relaxed it. r²SCAN at 500 eV (PAW, Γ point, dipole correction) then relaxed it for up to 12 steps, towards 0.12 eV/Å. Atoms tagged 0 stayed where the potentials put them, and those tagged 2 moved as one body. The undoped stacks' and crystalline oxides' values were calculated beforehand in the DFT code, with the same PAW files. A threshold shift is the vacuum step of a blank, which is the same stack with a layer of HfO₂, less this stack's.", "check_against_measurements": "This method missed its check: for six elements, differences between mean shifts were 0.32 V off, where 0.25 was allowed and predicting no change gives 0.44. That supports a large change's direction, and not its size. The other quantities are unchecked. No measured shift was compared for Li. No measured shift was compared for Na.", "limits": "There is no silicon channel, gate metal or fixed charge, and the layer was put at the interface by hand. The potentials have no explicit long-range electrostatics. PET-MAD's energies favour large dipoles more than r²SCAN's do, so it probably exaggerates differences between layers. The slab's free faces can set its gap. The melt's height is fixed by an assumed volume for each oxide, which the added thickness mostly repeats.", "note": "This is one small glass. Its step scatters from glass to glass by 0.6 to 1.2 V, depending on the layer, so only the mean of many is a prediction. A state's shares are as the DFT code divides it among the atoms, and another division would give other shares.", "zero_of_the_shifts": "The blank only adds HfO₂ to HfO₂, which should shift nothing, yet its vacuum step lies 0.26 ± 0.05 V from that of the stack with no layer, for an unknown cause. So the zero of these shifts is unsure by about that much, and those from the blank were mostly more negative than the measured ones.", "threshold_shift_of_all_cells_V": {"mean": -1.454, "standard_error": 0.088, "cells": 125, "mean_from_the_stack_with_no_layer": -1.189}, "r2SCAN": {"vacuum_step_hafnia_less_silica_eV": -0.316, "slab_gap_eV": 3.902, "highest_filled_state_shares": {"O": 0.94, "Si": 0.0, "Hf": 0.06, "Na": 0.0, "Li": 0.0}, "lowest_empty_state_shares": {"O": 0.61, "Si": 0.18, "Hf": 0.15, "Na": 0.06, "Li": 0.0}, "threshold_shift_V": -1.277, "largest_force_left_eV_per_angstrom": 0.178, "dopants": {"Li": {"effective_coordination_number": 3.73, "oxygen_bond_angstrom": 2.02, "share_of_its_oxygens_on_Si": 0.62, "share_of_its_oxygens_on_Hf": 0.62}, "Na": {"effective_coordination_number": 4.29, "oxygen_bond_angstrom": 2.39, "share_of_its_oxygens_on_Si": 0.59, "share_of_its_oxygens_on_Hf": 0.55}}, "Si_O_Si_bridges": 43, "oxygens_on_one_Si": 10, "O_O_bonds": 0}, "structure_from_the_learned_potentials": {"cell_angstrom": [10.5, 10.5, 28.0], "elements": "O O O Si O Si O Si O O O Si Si O Si O Si O O Si O O O Si Si O O O Si Si O Si O Si O Si O Si O Si O O Si O Si O O O O Si O O O O O O O O O O Si O Si O Si O O O O O Si O O O O O Hf O Hf Hf Hf Hf O O O O Hf O O Hf O O Hf O O Hf O O Hf O O O Hf O O O O Hf O Hf Hf O O O Hf O Hf O Hf O Hf O O Hf O O O O O O O O O O Hf Hf O Hf O Hf O O Hf O O Na Na O Na Na O Li Li O Na Na", "tags": "000101100101110000010110110111000110101010011011010010101100001101010001111121112211212122222212221121112121221222111212111222212112112122122112111111111111", "positions_angstrom": [[5.747, 2.725, 7.807], [1.735, 3.892, 5.839], [0.318, 4.396, 7.985], [6.424, 2.846, 9.253], [6.294, 5.914, 7.668], [3.84, 3.659, 10.927], [2.558, 3.865, 9.885], [0.259, 4.372, 6.358], [9.318, 0.576, 5.577], [9.864, 5.394, 13.117], [5.131, 6.697, 5.572], [9.536, 6.959, 13.101], [1.193, 4.74, 9.436], [3.223, 10.43, 13.001], [8.843, 1.992, 6.237], [10.344, 5.91, 5.955], [7.461, 5.685, 8.77], [9.013, 8.357, 6.217], [1.593, 8.544, 7.941], [7.406, 7.749, 11.255], [6.5, 4.325, 5.617], [3.17, 8.357, 10.118], [4.963, 1.374, 14.076], [5.953, 2.95, 6.218], [1.673, 7.919, 9.481], [6.43, 7.639, 12.521], [3.918, 0.04, 8.804], [0.322, 4.479, 10.811], [0.443, 4.379, 12.477], [4.267, 8.977, 9.092], [9.634, 3.344, 5.747], [9.035, 6.769, 6.419], [1.346, 0.962, 8.61], [3.384, 5.55, 13.23], [5.552, 0.415, 11.69], [6.416, 5.857, 6.038], [0.287, 7.948, 13.32], [2.049, 9.017, 6.459], [5.743, 9.225, 9.662], [10.226, 0.905, 8.64], [7.134, 6.722, 10.002], [4.352, 7.884, 7.91], [3.193, 3.701, 6.567], [1.639, 6.284, 9.289], [6.906, 7.909, 14.12], [0.735, 9.336, 5.601], [0.574, 8.496, 10.402], [3.587, 2.265, 11.784], [9.304, 1.963, 7.806], [6.483, 10.443, 10.478], [8.743, 6.346, 7.992], [9.842, 10.011, 7.914], [1.88, 4.806, 13.117], [4.4, 3.028, 5.654], [8.913, 7.327, 11.646], [3.531, 5.275, 7.048], [3.306, 7.122, 13.35], [5.261, 3.395, 10.21], [7.236, 1.981, 5.902], [2.794, 10.474, 6.566], [9.833, 9.723, 6.314], [7.792, 6.409, 5.464], [4.345, 1.016, 12.597], [0.091, 2.89, 12.986], [3.943, 6.858, 6.674], [9.897, 0.938, 10.178], [7.516, 4.09, 9.086], [8.42, 7.278, 14.223], [2.828, 7.73, 5.861], [3.059, 2.506, 7.689], [2.815, 0.906, 7.919], [7.701, 9.391, 10.915], [9.257, 8.435, 18.928], [2.469, 9.232, 15.455], [1.962, 2.946, 18.885], [4.929, 9.842, 16.138], [0.268, 5.672, 22.106], [3.852, 7.01, 16.777], [10.265, 2.037, 14.833], [6.738, 0.734, 15.37], [2.019, 8.336, 21.001], [7.267, 5.673, 22.106], [0.095, 3.268, 16.426], [5.597, 5.803, 18.358], [7.269, 6.925, 20.522], [2.175, 8.121, 18.774], [9.017, 8.336, 21.004], [3.033, 0.834, 17.276], [7.266, 4.201, 20.718], [5.514, 3.085, 21.008], [0.267, 9.451, 20.718], [9.016, 4.525, 22.533], [7.269, 0.42, 22.112], [7.265, 1.674, 20.53], [7.014, 9.485, 14.363], [0.268, 0.419, 22.112], [5.522, 9.773, 22.533], [2.017, 4.523, 22.536], [3.889, 2.39, 18.206], [4.128, 4.902, 14.538], [7.27, 9.454, 20.715], [7.02, 4.613, 16.59], [7.334, 4.815, 18.478], [7.733, 0.229, 17.13], [5.512, 1.717, 22.484], [10.295, 0.05, 15.012], [2.016, 6.965, 22.474], [0.203, 3.909, 18.253], [5.517, 6.968, 22.476], [3.766, 5.672, 22.104], [5.249, 5.454, 16.16], [3.764, 4.199, 20.716], [9.015, 9.771, 22.536], [9.019, 1.715, 22.484], [0.174, 7.17, 18.36], [9.32, 5.553, 18.35], [3.514, 6.211, 18.497], [2.015, 1.713, 22.487], [0.616, 8.817, 15.071], [5.515, 4.527, 22.53], [4.075, 9.46, 17.866], [4.06, 4.958, 11.842], [5.164, 0.476, 18.762], [2.015, 3.082, 21.011], [0.267, 6.924, 20.521], [3.768, 6.925, 20.521], [2.02, 9.77, 22.531], [5.269, 8.329, 18.889], [9.02, 6.966, 22.478], [1.888, 1.83, 14.893], [1.52, 5.518, 18.278], [0.267, 1.672, 20.529], [3.818, 4.251, 17.315], [0.043, 7.662, 16.479], [9.015, 3.084, 21.01], [6.828, 1.424, 18.379], [3.764, 1.674, 20.529], [5.52, 8.336, 21.002], [8.778, 3.053, 18.828], [3.77, 0.42, 22.111], [3.772, 9.452, 20.718], [5.72, 1.962, 16.732], [3.301, 0.532, 15.189], [0.267, 4.199, 20.719], [5.772, 3.177, 18.954], [1.233, 1.725, 11.187], [9.886, 9.807, 11.705], [8.254, 1.829, 14.774], [7.307, 8.502, 17.788], [2.267, 3.993, 15.528], [6.898, 1.327, 9.702], [2.976, 8.58, 12.292], [3.962, 7.916, 15.045], [5.962, 7.088, 15.124], [9.243, 8.353, 9.236], [10.251, 0.101, 18.726]]}, "structure_after_r2SCAN": {"cell_angstrom": [10.5, 10.5, 28.0], "elements": "O O O Si O Si O Si O O O Si Si O Si O Si O O Si O O O Si Si O O O Si Si O Si O Si O Si O Si O Si O O Si O Si O O O O Si O O O O O O O O O O Si O Si O Si O O O O O Si O O O O O Hf O Hf Hf Hf Hf O O O O Hf O O Hf O O Hf O O Hf O O Hf O O O Hf O O O O Hf O Hf Hf O O O Hf O Hf O Hf O Hf O O Hf O O O O O O O O O O Hf Hf O Hf O Hf O O Hf O O Na Na O Na Na O Li Li O Na Na", "tags": "000101100101110000010110110111000110101010011011010010101100001101010001111121112211212122222212221121112121221222111212111222212112112122122112111111111111", "positions_angstrom": [[5.747, 2.725, 7.807], [1.735, 3.892, 5.839], [0.318, 4.396, 7.985], [6.37, 2.907, 9.272], [6.294, 5.914, 7.668], [3.705, 3.712, 10.804], [2.43, 3.924, 9.787], [0.259, 4.372, 6.358], [9.318, 0.576, 5.577], [9.414, 5.264, 12.953], [5.131, 6.697, 5.572], [9.238, 6.849, 13.131], [1.106, 4.813, 9.388], [2.863, 10.523, 12.762], [8.843, 1.992, 6.237], [10.344, 5.91, 5.955], [7.461, 5.685, 8.77], [9.013, 8.357, 6.217], [1.593, 8.544, 7.941], [7.288, 7.801, 11.218], [6.5, 4.325, 5.617], [3.24, 8.351, 10.092], [4.698, 1.382, 13.818], [5.953, 2.95, 6.218], [1.719, 7.959, 9.495], [6.214, 7.624, 12.387], [3.918, 0.04, 8.804], [0.071, 4.614, 10.627], [0.1, 4.406, 12.255], [4.311, 8.99, 9.06], [9.634, 3.344, 5.747], [9.035, 6.769, 6.419], [1.346, 0.962, 8.61], [3.011, 5.622, 13.035], [5.272, 0.289, 11.499], [6.416, 5.857, 6.038], [0.104, 7.603, 13.481], [2.049, 9.017, 6.459], [5.842, 9.271, 9.444], [10.226, 0.905, 8.64], [7.118, 6.744, 9.972], [4.352, 7.884, 7.91], [3.193, 3.701, 6.567], [1.584, 6.35, 9.262], [6.574, 7.872, 14.012], [0.735, 9.336, 5.601], [0.736, 8.576, 10.538], [3.439, 2.271, 11.549], [9.304, 1.963, 7.806], [6.409, 10.474, 10.415], [8.743, 6.346, 7.992], [9.842, 10.011, 7.914], [1.503, 4.903, 12.887], [4.4, 3.028, 5.654], [8.8, 7.461, 11.678], [3.531, 5.275, 7.048], [2.982, 7.197, 13.116], [5.172, 3.53, 10.138], [7.236, 1.981, 5.902], [2.794, 10.474, 6.566], [9.833, 9.723, 6.314], [7.792, 6.409, 5.464], [4.094, 0.987, 12.362], [-0.222, 2.886, 12.667], [3.943, 6.858, 6.674], [9.858, 0.87, 10.165], [7.516, 4.09, 9.086], [8.057, 7.171, 14.18], [2.828, 7.73, 5.861], [3.059, 2.506, 7.689], [2.815, 0.906, 7.919], [7.59, 9.453, 10.959], [8.465, 8.432, 18.686], [2.111, 9.432, 15.358], [1.244, 3.038, 18.615], [4.526, 9.896, 15.903], [-0.459, 5.737, 21.829], [3.224, 7.094, 16.455], [9.88, 2.054, 14.46], [6.372, 0.742, 15.166], [1.292, 8.401, 20.724], [6.54, 5.738, 21.829], [-0.446, 3.272, 16.119], [4.954, 5.892, 18.077], [6.542, 6.99, 20.245], [1.47, 8.152, 18.517], [8.29, 8.401, 20.727], [2.49, 0.969, 16.979], [6.539, 4.266, 20.441], [4.788, 3.15, 20.731], [-0.46, 9.516, 20.441], [8.289, 4.59, 22.256], [6.542, 0.485, 21.835], [6.538, 1.739, 20.253], [6.712, 9.445, 14.259], [-0.46, 0.484, 21.835], [4.795, 9.838, 22.256], [1.29, 4.587, 22.258], [3.157, 2.519, 18.026], [3.637, 4.917, 14.355], [6.543, 9.518, 20.438], [6.417, 4.64, 16.378], [6.698, 4.916, 18.254], [7.256, 0.332, 16.982], [4.785, 1.782, 22.207], [10.046, 0.074, 14.085], [1.289, 7.03, 22.196], [-0.484, 3.992, 17.92], [4.79, 7.032, 22.199], [3.039, 5.737, 21.827], [4.682, 5.516, 15.974], [3.037, 4.264, 20.439], [8.288, 9.836, 22.259], [8.292, 1.78, 22.207], [-0.531, 7.282, 18.109], [8.658, 5.652, 17.982], [2.828, 6.365, 18.196], [1.288, 1.777, 22.21], [0.296, 8.966, 14.878], [4.788, 4.592, 22.253], [3.432, 9.548, 17.504], [3.815, 5.001, 11.736], [4.508, 0.535, 18.484], [1.288, 3.147, 20.734], [-0.46, 6.989, 20.244], [3.041, 6.99, 20.243], [1.293, 9.835, 22.254], [4.478, 8.35, 18.6], [8.293, 7.03, 22.201], [1.518, 1.957, 14.622], [0.811, 5.62, 17.879], [-0.46, 1.737, 20.252], [3.162, 4.34, 17.092], [-0.594, 8.319, 16.424], [8.288, 3.149, 20.732], [6.144, 1.513, 18.112], [3.037, 1.738, 20.252], [4.793, 8.401, 20.724], [8.086, 3.163, 18.555], [3.042, 0.484, 21.834], [3.045, 9.517, 20.44], [5.212, 1.975, 16.377], [2.98, 0.732, 14.958], [-0.46, 4.264, 20.442], [5.059, 3.244, 18.674], [1.178, 1.458, 11.396], [9.72, 9.873, 11.834], [7.906, 1.794, 14.52], [6.55, 8.57, 17.506], [1.69, 4.156, 15.317], [6.843, 1.416, 9.78], [2.509, 8.613, 12.031], [3.616, 8.043, 14.784], [5.523, 7.122, 14.962], [9.338, 8.418, 9.388], [9.32, 0.082, 18.322]]}, "run_times": ["melt and quench of 2 cells with the learned potential PET-MAD, 64 runs (156 atoms): 2,071 to 7,393 s each on 4 vCPUs (AMD EPYC, Intel Xeon).", "r²SCAN relaxation, 126 runs (156 atoms): 105 to 1,042 s each on 16 vCPUs (AMD EPYC, Intel Xeon).", "HSE06 single point, 4 runs (156 atoms): 309 to 415 s each on 16 vCPUs (AMD EPYC)."]}